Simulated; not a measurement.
{"material": "amorphous AlN", "defect": "Co in place of Al", "method": "These results are calculated by density functional theory, in the hybrid HSE06 unless a key names another functional. The film is modelled by 6 periodic cells, with no surface, which were chosen from 12 for a low energy and a wide gap. First the learned potential PET-MAD-S 1.6 quenched them from the melt at about 100 K/ps, with springs to keep hot anions from pairing. r²SCAN then aged each by keeping whichever of over 100 local disturbances lowered it, and r²SCAN+rVV10 relaxed it to zero stress. Plain r²SCAN then relaxed its atoms once more. Each site is a random Al atom of a cell. The film only relaxes about the defect, and isn't melted or annealed with it, so an impurity that was there during growth may be bonded otherwise. Our plane-wave PAW DFT code relaxed each charge at fixed volume and spin, first in r²SCAN (500 eV) from distorted starts and from the neighbouring charges' structures, and then in HSE06 (450 eV) from the best of those, at the k-point (¼, ¼, ¼), with Γ too for the band edges. Spin–orbit coupling and zero-point motion are left out. Charged cells have Kumagai and Oba's correction, and vertical levels that of Gake et al., both in our own code, with the film's dielectric constants from perturbation theory in r²SCAN, at Γ in one to three of its cells.", "known_error": "In our tests, mostly on vacancies, H and main-group guests in oxides and nitrides, a site's thermodynamic level in HSE06 moved by 0.05 eV in VASP at the same structures (root mean square), by 0.2 in a cell four times as large, and by 0.2 with 60% more starts, which moved a mean of six sites by 0.1. Most hardly moved, and a few by 1 eV or more. Those starts moved HSE06's vertical levels by 0.4 eV, and formation energies in both HSE06 and r²SCAN by 0.2, apart from two sites in Si₃N₄. Where we compared them, HSE06's gaps of such cells lay from about 1.5 eV under measured ones (SiO₂ and AlN) to about 1 over (Nb₂O₅), so whether a level near an edge is in a real film's gap isn't settled.", "check_against_measurements": "We found no measured level of an identified defect in an amorphous nitride. In HSE06, eleven vertical levels in amorphous oxides were 0.9 eV from measured absorption, photoemission and detrapping energies (root mean square), which misses our bar of 0.6, though an absorption also has the attraction that these leave out. The error in a change was 1.2 eV, against 2.1 for predicting none. HSE06's thermodynamic levels in two silicate glasses failed against redox potentials in melts: under 80% of pairs were in order, and changes were worse than predicting none. A melt compensates each charge and these cells don't, and the errors follow the defect's charge, by about 1 eV for each unit.", "definitions": "A level is the Fermi level at which two relaxed charges are equal in energy, whatever barrier lies between them. A vertical level keeps the atoms of its first charge, and has no attraction between electron and hole. Each method's edges are its own highest filled and lowest empty levels of the same cell with nothing added. They can be tail states, and they and the film's own traps can lie on the miscoordinated atoms that a fast quench leaves. U is the level at which a charge gains an electron less that at which it loses one. It is given only at sites where every carrier is on or beside the defect, and the spin on the Co changes in both steps with no bond between anions made or broken, so its mean needn't be the difference of the mean levels. A carrier counts as spread if under about half of it lies in a sphere of 15 atoms' volume. So small a cell can't hold a shallow, hydrogen-like state. A state with no unpaired electron is spin-restricted. Each method has its own state of each charge, which is the lowest that it found, except that one with a spread carrier has to be 0.7 eV lower to count, and one with a carrier trapped elsewhere 0.5 eV. Charges that weren't tried can be lower, as the film itself can trap further carriers. A bond is any contact within 0.45 Å of the covalent radii's sum that no third atom bridges at over 80°. Formation energies have the Fermi level at the method's own valence edge, and exchange atoms with fcc Co and fcc Al. They leave out what the glass itself gained, where undoing the defect shows a gain. If the Co held all the change, its formal valence would be the charge plus 3. An atom's spin or share is that in its Voronoi cell.", "charges_tried": ["+1", "0", "−1", "−2"], "site": "1 of 6", "place_angstrom": [10.6, 0.41, 8.47], "bonds_of_the_Al_that_was_there_in_r2scan": "N at 1.88, N at 1.91, N at 1.98, N at 2.00 Å", "the_host_cells_atoms_by_number_of_bonds_in_r2scan": {"Al": {"3": 3, "4": 49, "5": 2}, "N": {"3": 2, "4": 51, "5": 1}}, "structure_before_relaxing_made_from_the_r2scan_host": {"lattice_angstrom": [[10.972, -0.127, -0.09], [-0.129, 10.337, -0.141], [-0.092, -0.14, 10.443]], "positions_angstrom": {"Al1": [5.47, 5.63, 4.34], "Al2": [7.01, 1.34, 4.86], "Al3": [6.74, 2.03, 1.72], "Al4": [10.19, 6.32, 4.29], "Al5": [3.84, 8.6, 9.27], "Al6": [10.75, 4.83, 9.37], "Al7": [0.8, 8.57, 9.4], "Al8": [9.38, 4.44, 1.67], "Al9": [1.65, 6.93, 5.14], "Al10": [2.84, 5.23, 2.66], "Al11": [7.05, 6.81, 0.55], "Al12": [7.99, 4.62, 7.83], "Al13": [0.64, 9.15, 3.95], "Al14": [5.4, 4.92, 1.94], "Al15": [9.89, 7.21, 7.39], "Al16": [7.62, 1.52, 7.86], "Al17": [5.3, 0.27, 7.46], "Al18": [8.82, 9.22, 3.79], "Al19": [3.38, 9.88, 4.87], "Al20": [5.1, 5.78, 8.97], "Al21": [0.51, 3.76, 3.93], "Al22": [2.85, 6.71, 0.05], "Al23": [0.71, 2.56, 0.64], "Al24": [5.67, 0.58, 10.02], "Al25": [2.01, 1.23, 3.03], "Al26": [10.78, 9.93, 0.9], "Al27": [3.81, 2.55, 0.87], "Al28": [4.61, 7.52, 6.63], "Al29": [10.83, 4.55, 6.49], "Al30": [7.0, 8.49, 8.48], "Al31": [8.34, 4.03, 4.35], "Al32": [1.98, 2.13, 6.27], "Al33": [9.34, 7.15, -0.18], "Al34": [4.79, 7.89, 2.25], "Al35": [5.08, 0.34, 2.57], "Al36": [6.36, 3.67, 9.68], "Al37": [7.57, 9.3, 1.2], "Al38": [2.52, 3.76, 8.76], "Al39": [2.58, 9.75, 1.14], "Al40": [0.64, 7.19, 1.79], "Al41": [4.37, 2.76, 3.86], "Al42": [7.81, 6.54, 2.83], "Al43": [3.14, 4.66, 5.68], "Al44": [9.1, 2.41, 10.29], "Al45": [0.74, 9.64, 6.51], "Al46": [8.67, 9.6, 6.28], "Al47": [2.26, 6.15, 7.94], "Al48": [7.73, 6.75, 5.73], "Al49": [2.4, 0.83, 9.16], "Al50": [5.85, 8.85, 4.79], "Al51": [9.99, 1.54, 5.62], "Al52": [9.47, 1.6, 2.7], "Al53": [5.18, 3.38, 6.76], "N54": [8.71, 6.1, 1.23], "N55": [3.77, 8.3, 0.71], "N56": [3.51, 0.99, 1.84], "N57": [4.13, 0.13, 9.01], "N58": [1.88, 8.89, 5.3], "N59": [8.19, 7.98, 7.05], "N60": [5.94, 7.04, 5.39], "N61": [6.19, 1.79, 6.59], "N62": [10.28, 0.98, 10.23], "N63": [6.8, 0.02, 8.61], "N64": [6.06, 4.54, 7.99], "N65": [1.33, 0.89, 7.56], "N66": [0.32, 3.02, 5.7], "N67": [9.24, 0.91, 7.22], "N68": [8.5, 4.9, 6.07], "N69": [7.76, 8.08, 10.09], "N70": [6.0, 5.39, 0.2], "N71": [1.4, 10.07, 10.19], "N72": [8.68, 7.36, 4.2], "N73": [1.93, 4.93, 4.28], "N74": [0.96, 4.72, 8.14], "N75": [0.52, 7.38, 3.55], "N76": [1.17, 9.91, 2.4], "N77": [2.24, 7.64, 8.94], "N78": [10.5, 3.85, 0.26], "N79": [7.4, 9.87, 4.85], "N80": [2.93, 1.44, 4.68], "N81": [0.0, 6.48, 6.11], "N82": [4.41, 6.22, 2.89], "N83": [2.27, 2.5, 10.09], "N84": [6.92, 4.95, 3.31], "N85": [10.84, 8.04, 0.34], "N86": [8.68, 2.14, 4.41], "N87": [3.38, 5.31, 9.24], "N88": [8.44, 2.71, 1.56], "N89": [4.63, 9.35, 6.15], "N90": [3.94, 3.73, 2.26], "N91": [9.92, 4.64, 3.47], "N92": [5.26, 7.59, 8.43], "N93": [9.4, 5.9, 8.72], "N94": [4.79, 4.11, 5.09], "N95": [5.9, 1.79, 3.42], "N96": [3.23, 3.27, 7.09], "N97": [8.01, 3.02, 8.94], "N98": [3.1, 6.41, 6.32], "N99": [10.26, 9.9, 5.0], "N100": [9.12, 10.03, 2.12], "N101": [0.51, 2.34, 2.6], "N102": [4.54, 9.26, 3.49], "N103": [6.39, 0.22, 1.23], "N104": [1.79, 5.93, 1.28], "N105": [6.67, 7.82, 2.07], "N106": [5.6, 2.51, 0.18], "N107": [10.71, 8.84, 7.85], "Co108": [10.6, 0.41, 8.47]}}, "gap_in_hse06_ev": 3.72, "gap_in_r2scan_ev": 2.96, "levels": [{"charges": "+1/0", "above_valence_edge_in_hse06_ev": 1.14, "below_conduction_edge_in_hse06_ev": 2.59, "above_valence_edge_in_r2scan_ev": 0.18}, {"charges": "0/−1", "above_valence_edge_in_hse06_ev": 1.15, "below_conduction_edge_in_hse06_ev": 2.58, "above_valence_edge_in_r2scan_ev": 0.96}, {"charges": "−1/−2", "above_valence_edge_in_hse06_ev": 3.83, "below_conduction_edge_in_hse06_ev": -0.11, "above_valence_edge_in_r2scan_ev": 2.95, "notes_on_hse06": ["Here it lies above the conduction edge, so charge −2 is at best metastable."]}], "vertical_levels": [{"from_charge": "+1", "to_charge": "0", "above_valence_edge_in_hse06_ev": 2.96, "below_conduction_edge_in_hse06_ev": 0.76}, {"from_charge": "0", "to_charge": "−1", "above_valence_edge_in_hse06_ev": 1.85, "below_conduction_edge_in_hse06_ev": 1.87}, {"from_charge": "−1", "to_charge": "−2", "above_valence_edge_in_hse06_ev": 4.62, "below_conduction_edge_in_hse06_ev": -0.9, "notes_on_hse06": ["Here it lies within the conduction band."]}, {"from_charge": "−2", "to_charge": "−1", "above_valence_edge_in_hse06_ev": 2.83, "below_conduction_edge_in_hse06_ev": 0.89}], "u_by_charge_in_hse06_ev": {"−1": 2.69}, "states_in_hse06": [{"charge": "+1", "unpaired_electrons": 3, "carriers": "on or beside the defect", "lowest_of_the_charges_tried_at_fermi_levels": "below 1.14 eV", "formation_energy_in_r2scan_ev": 4.0, "correction_included_in_hse06_ev": 0.25, "bonds_of_the_added_Co": "N at 1.98, N at 2.05, N at 2.13, N at 2.15 Å", "new_bonds_between_anions": ["N62–N71 at 1.56 Å"], "atoms_with_most_spin": [{"atom": "Co108", "spin": 2.65}], "other_minima": [{"uncorrected_energy_over_this_in_hse06_ev": 0.54, "unpaired_electrons": 5, "carriers": "some trapped elsewhere in the film"}, {"uncorrected_energy_over_this_in_hse06_ev": 0.74, "unpaired_electrons": 1}, {"uncorrected_energy_over_this_in_hse06_ev": 0.84, "unpaired_electrons": 3}], "unpaired_electrons_tried_in_either_method": [1, 3, 5], "starts": {"HSE06": 4, "r²SCAN": 19}, "largest_force_ev_per_angstrom": 0.015, "relaxed_positions_of_atoms_that_moved_over_0.15_angstrom": {"Al23": [0.86, 2.58, 0.74], "Al26": [10.64, 9.74, 1.2], "Al49": [2.44, 0.92, 9.04], "N62": [11.1, 0.58, 10.48], "N65": [1.45, 0.88, 7.47], "N71": [1.28, 10.23, 10.08]}}, {"charge": "0", "unpaired_electrons": 4, "carriers": "on or beside the defect", "lowest_of_the_charges_tried_at_fermi_levels": "above 1.14 eV and below 1.15 eV", "formation_energy_in_r2scan_ev": 4.18, "bonds_of_the_added_Co": "N at 1.88, N at 1.93, N at 2.10, N at 2.16 Å", "atoms_with_most_spin": [{"atom": "Co108", "spin": 3.01}, {"atom": "N62", "spin": 0.29, "from_the_added_atom_angstrom": 1.9, "bonds": "Al at 1.87, Co at 1.88, Al at 2.01, Al at 2.03 Å"}, {"atom": "N67", "spin": 0.19, "from_the_added_atom_angstrom": 1.9, "bonds": "Al at 1.85, Al at 1.88, Al at 1.88, Co at 1.93 Å"}, {"atom": "N65", "spin": 0.13, "from_the_added_atom_angstrom": 2.2, "bonds": "Al at 1.86, Al at 1.88, Al at 1.90, Co at 2.16 Å"}], "other_minima": [{"uncorrected_energy_over_this_in_hse06_ev": -0.03, "unpaired_electrons": 2, "carriers": "some trapped elsewhere in the film"}, {"uncorrected_energy_over_this_in_hse06_ev": 0.7, "unpaired_electrons": 2}, {"uncorrected_energy_over_this_in_hse06_ev": 1.62, "unpaired_electrons": 4, "carriers": "some trapped elsewhere in the film"}], "unpaired_electrons_tried_in_either_method": [0, 2, 4], "starts": {"HSE06": 4, "r²SCAN": 16}, "largest_force_ev_per_angstrom": 0.03}, {"charge": "−1", "unpaired_electrons": 3, "carriers": "on or beside the defect", "lowest_of_the_charges_tried_at_fermi_levels": "above 1.15 eV", "formation_energy_in_r2scan_ev": 5.14, "correction_included_in_hse06_ev": 0.12, "bonds_of_the_added_Co": "N at 2.00, N at 2.04, N at 2.15, N at 2.19 Å", "atoms_with_most_spin": [{"atom": "Co108", "spin": 2.67}], "unpaired_electrons_tried_in_either_method": [1, 3], "starts": {"HSE06": 1, "r²SCAN": 12}, "largest_force_ev_per_angstrom": 0.018, "relaxed_positions_of_atoms_that_moved_over_0.15_angstrom": {"N62": [10.27, 1.0, 10.44], "N65": [1.47, 0.86, 7.48]}}, {"charge": "−2", "unpaired_electrons": 2, "carriers": "on or beside the defect", "formation_energy_in_r2scan_ev": 8.09, "correction_included_in_hse06_ev": 0.61, "bonds_of_the_added_Co": "N at 1.97, N at 2.12, N at 2.36 Å", "atoms_with_most_spin": [{"atom": "Co108", "spin": 1.97}], "other_minima": [{"uncorrected_energy_over_this_in_hse06_ev": -0.23, "unpaired_electrons": 4, "carriers": "some trapped elsewhere in the film"}], "unpaired_electrons_tried_in_either_method": [0, 2, 4], "starts": {"HSE06": 2, "r²SCAN": 15}, "largest_force_ev_per_angstrom": 0.014, "relaxed_positions_of_atoms_that_moved_over_0.15_angstrom": {"N62": [10.27, 1.01, 10.65], "N65": [1.57, 0.85, 7.44], "N107": [10.72, 8.71, 7.73], "Co108": [10.43, 0.51, 8.76]}}]}